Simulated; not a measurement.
{"formula": "Mg2NiPt9", "space_group": "P4/mmm", "property": "magnetic ground state among collinear orders", "method": {"name": "r²SCAN", "program": "dft", "known_error": "On metals of V to Ni other than oxides and halides in our tests, it told rightly whether a magnet has a net moment or is an antiferromagnet in 82 of 96, made strong magnets' net moments 14% too large on average, and gave moments to 13 of 22 that have no magnetic order. Its competing phases and elements may have used any of our builds. Put on one zero, their energies agreed within 0.13 meV per atom in nine of ten, but about one magnetic run in fifty ended in another state."}, "notes": ["The moments are spins alone, and a site's is that within a sphere whose radius is about 0.4 of its atom's shortest bond.", "The values with spin–orbit coupling rest on a further run, with no atom moved and the spins started along c. All the others leave it out.", "Plain r²SCAN's moments in the antiferromagnetic metals that we tested were about right where the measured ones are large, but 1 to 2 μB too high where those are about 2 μB or less. Plain r²SCAN also gives moments, small or large, to many metals that have no magnetic order."], "caution": "Some of these results are doubtful; see the notes after them.", "structure": {"cell": {"a": 3.903, "c": 11.707}, "sites": [["Mg", "2g", 0, 0, 0.3318], ["Ni", "1a", 0, 0, 0], ["Pt", "1c", 0.5, 0.5, 0], ["Pt", "2e", 0, 0.5, 0.5], ["Pt", "2h", 0.5, 0.5, 0.331], ["Pt", "4i", 0, 0.5, 0.1614]], "relaxed_in": "r²SCAN", "starting_structure": "a calculated one from the Alexandria database"}, "values": {"magnetic_order": "antiferromagnetic", "kind_of_order_is_decided_in_this_method": true, "net_moment_μB_per_formula_unit": 0.0, "site_moments_μB": {"Ni": [0.95, -0.95]}, "with_spin_orbit": {"sizes_of_spin_moments_μB": {"Ni": 0.94}}, "without_it_on_the_same_k_points": {"sizes_of_spin_moments_μB": {"Ni": 0.98}}, "list_of_orders": [{"order": "the ground state's order (spins opposed in all of the Ni–Ni pairs at 3.90 Å and all at 11.73 Å)", "energy_meV_per_magnetic_atom": -42}, {"order": "spins opposed in all of the Ni–Ni pairs at 3.90 Å and none at 11.73 Å", "energy_meV_per_magnetic_atom": -40}, {"order": "spins opposed in half of the Ni–Ni pairs at 3.90 Å and all at 11.73 Å", "energy_meV_per_magnetic_atom": -22}, {"order": "spins opposed in half of the Ni–Ni pairs at 3.90 Å and none at 11.73 Å", "energy_meV_per_magnetic_atom": -18.7}, {"order": "parallel spins", "energy_meV_per_magnetic_atom": 0}]}, "ground_state": {"method": "r²SCAN", "program": "dft", "energy_above_hull_meV_per_atom": 6}, "notes_on_the_results": {"notes": ["By their coarse meshes of k-points, the list's energies can be several meV off.", "Spins are opposed in all of the Ni–Ni pairs at 3.90 Å and in none at 5.52 Å. The spins form alternating (111) layers, 2.7 Å apart.", "This is the lowest state found from seven collinear starts. The list's distances and energies, per Ni, are from rougher runs with fewer k-points, on the structure relaxed from parallel spins. With the two compared states relaxed and with the full k-points, this state lies 47 meV per Ni below parallel spins. The list leaves out further states, from −3.8 up."]}}